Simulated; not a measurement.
{"formula": "K5Y2Si4O13F", "space_group": "P2_1/m", "property": "point defect", "of": {"defect": "Mg on Y's site", "site": ["Y", "2e", 0.0944, 0.25, 0.8691]}, "method": {"name": "r²SCAN supercell at one k-point, searched from several starting structures in PBEsol, corrected for its size, and set against HSE06's band edges", "program": "VASP 6.6.1, with our DFT code for the band edges and the permittivity, and pydefect 0.10.1 for the correction", "known_error": "Twenty-four acceptors' levels were 0.26 eV from measured ones on average, and mostly too deep; formation energies were 0.5 eV off for Schottky and Frenkel pairs, nearly all in halides, and a like calculation of neutral oxygen vacancies was 0.8 eV off."}, "notes": ["Charges from +1 to −1 were calculated, in a supercell of 100 atoms whose images lie 9.2 Å apart. There, at one mean-value k-point, away from Γ, VASP relaxed nine defect structures with PBEsol, and then, with r²SCAN, the best at each charge that the defect held. A relaxation stops, often at its first step in the second functional, once it is predicted to gain under 4 meV more in the first or 8 meV in the second, and that gain is counted. One that runs out of steps may have up to 50 meV left. The size correction (after Kumagai and Oba) uses a static permittivity of 8.1 to 11.4 by axis. Of two sites it is on the one that is lowest at a charge of −1, by 0.04 eV in PBEsol. Its other charges were started only there, and on another site its levels may differ.", "Only the nearest neighbours are listed, so longer bonds may be left out.", "The remaining notes are on the crystal's structure and ground state.", "The gap in r²SCAN is typically 20 to 30% too narrow, by our tests."], "caution": "Some of these results are doubtful; see the notes after them.", "structure": {"cell": {"a": 7.145, "b": 5.779, "c": 17.972, "beta": 92.45}, "sites": [["K", "2e", 0.0246, 0.25, 0.2502], ["K", "2e", 0.2932, 0.25, 0.6838], ["K", "2e", 0.2984, 0.25, 0.4949], ["K", "2e", 0.6284, 0.25, 0.8049], ["K", "2e", 0.7687, 0.25, 0.0107], ["Y", "2e", 0.0944, 0.25, 0.8691], ["Y", "2e", 0.8303, 0.25, 0.6099], ["Si", "2e", 0.2129, 0.25, 0.0766], ["Si", "2e", 0.4615, 0.25, 0.3261], ["Si", "2e", 0.5836, 0.25, 0.168], ["Si", "2e", 0.8362, 0.25, 0.4166], ["O", "2e", 0.1806, 0.25, 0.9865], ["O", "2e", 0.431, 0.25, 0.2343], ["O", "2e", 0.446, 0.25, 0.0917], ["O", "2e", 0.6891, 0.25, 0.3413], ["O", "2e", 0.7195, 0.25, 0.4921], ["O", "4f", 0.0441, 0.5161, 0.5929], ["O", "4f", 0.1268, 0.0179, 0.1126], ["O", "4f", 0.2931, 0.5173, 0.8283], ["O", "4f", 0.3739, 0.0146, 0.3558], ["F", "2e", 0.9592, 0.25, 0.742]], "relaxed_in": "r²SCAN", "starting_structure": "a calculated one from the Materials Project"}, "values": {"stable_charges": null, "transition_levels": null, "formation_energy_with_fermi_level_at_valence_band_top_eV": null, "formation_energy_with_fermi_level_in_mid_gap_eV": null}, "ground_state": {"method": "r²SCAN", "program": "our DFT code", "energy_above_hull_meV_per_atom": 0, "magnetic_order": "none"}, "notes_on_the_results": {"notes": ["The band edges are HSE06's, by our DFT code, 6.2 eV apart. Aligned by the mean electrostatic potential, HSE06's valence-band top lies 0.78 eV below r²SCAN's, and its conduction-band bottom 0.21 eV above r²SCAN's, whose gap is 5.18 eV with the supercell's settings. Unless it is said below, a deep level stays put while those edges move, so its depth changes by that edge's shift.", "The defect's levels aren't settled, since at a charge of +1 a run didn't finish or didn't settle.", "The study goes on without counting those runs of the defect, so none of the numbers below is settled. As the Fermi level rises through the gap, the defect's charge goes from 0 to −1. (0/−1) lies 1.63 eV above the valence-band top and 4.55 eV below the conduction-band bottom: its hole traps itself on a single O (one with 4 K, 1 Mg and 1 Si neighbours). That comes from the closed shell's own orbital, counted from the band edge, which avoids the self-interaction that spreads such a carrier. This level moves with that edge, so HSE06's shift is no part of its depth. A missing state could only deepen the acceptor level.", "At a charge of −1, it has 5 O at 1.98 to 2.19 Å, where Y had 5 O at 2.17 to 2.25 Å and 1 F at 2.44 Å (of which 1 F is now 2.94 Å away). At a charge of 0 the defect has the trapped hole. 72% of its orbital is on one O, with 14% on another O nearby. The first O's bond to Si, of 1.62 Å, lengthens by 0.07 Å, its bond to Mg, of 2.19 Å, lengthens by 0.25 Å, and its 4 bonds to K, of 2.69 to 3.16 Å, lengthen by between 0.09 and 0.16 Å.", "Formation energy, not settled: 0.22 eV with the Fermi level in mid-gap (1.68 eV at the valence-band top and −2.87 eV at the conduction-band bottom), under the conditions of growth that favour the defect most, with chemical potentials, counted from the elements at 0 K, of −5.03 eV for Mg and −8.38 eV for Y, in equilibrium with O₂ gas at 1000 K and 1 bar, solid K₃YSi₂O₇ (structure by analogy), solid K₉Y₃Si₁₂O₃₂F₂ from the Materials Project, solid KMgF₃ from the Materials Project and solid Mg₂SiO₄ from the Materials Project. Where the energy is below zero, the defect would form until it had moved the Fermi level.", "At a charge of 0 the defect can capture an electron from the conduction-band bottom, which frees 4.55 eV. Its luminescence isn't settled, since its levels aren't, so these numbers are only for information. The atoms then move, by 3.0 amu^½ Å in mass-weighted distance, and give 1.36 eV to phonons, so the emission peaks at 3.19 eV. Of that relaxation, 0.36 eV is the correction for the cell's size, mostly for the ions' polarisation beyond it. The motion and its forces are only those within the cell. By the forces that set off that motion, the phonons' mean energy is 73 meV, and so the Huang–Rhys factor is 19. That makes the band 0.74 eV wide at half its height in the cold, and 0.79 eV at 300 K. The two states' parabolas cross 1.9 eV up, which is the classical barrier to capture without light. Any error in HSE06's gap passes into these energies.", "At a charge of +1 at least one starting structure didn't settle, or rearranged the whole cell, and is left out."]}, "run_times": {"this_property": ["Our DFT code, r²SCAN single point (50 atoms, 12 k-points): 25 s on 4 vCPUs (AMD EPYC).", "Our DFT code, HSE06 single point (50 atoms, 8 k-points): 61 s on 32 vCPUs (AMD EPYC).", "Our DFT code, r²SCAN single point with band energies (50 atoms, 24 k-points, bands at 4 k-points): 12 s on 16 vCPUs (AMD EPYC).", "Our DFT code, r²SCAN DFPT Γ-point phonons, permittivity and Born charges with their ground state (50 atoms, 12 k-points, further k-points of its own for the field's response): 2.6 min on 16 vCPUs (AMD EPYC).", "pydefect, finite-size charge corrections, 17 runs: 2 to 4 s each on 4 vCPUs, summing to 49 s.", "Its runs, timed or not, include those on the perfect crystal, and any on an element, but not those behind its hull of competing phases."]}}